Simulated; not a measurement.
{"formula": "LiNbSe2", "space_group": "P6_3/mmc", "property": "effective masses", "method": {"name": "r²SCAN without spin–orbit coupling or phonons, as the bare bands' conductivity masses, averaged over each edge's carriers at 300 K", "program": "The DFT code and BoltzTraP2 26.3.1", "known_error": "In our tests against HSE06 with spin–orbit coupling, r²SCAN's mean masses were 8% off for the electrons of 12 semiconductors and 13% off for the holes of nine, which were mostly too light."}, "notes": ["A carrier's mass is the harmonic mean over directions.", "The distance to the next band is the least at one k-point, among the states within 0.1 eV of the edge.", "Coordinates of k are in the reciprocal axes of the conventional cell."], "values": {"electron_mass_mₑ": 0.6, "electron_masses_by_direction_mₑ": {"in the ab plane": 0.7, "along c": 0.47}, "electron_density_of_states_mass_mₑ": 2.0, "effective_density_of_conduction_states_at_300_K_per_cm3": 6.9e+19, "conduction_bottom_at": "near k = (0.18, 0.18, 0)", "distance_to_the_next_conduction_band_eV": 0.49, "hole_mass_mₑ": 0.66, "hole_masses_by_direction_mₑ": {"in the ab plane": 0.64, "along c": 0.73}, "hole_density_of_states_mass_mₑ": 0.66, "effective_density_of_valence_states_at_300_K_per_cm3": 1.3e+19, "valence_top_at": "Γ", "distance_to_the_next_valence_band_eV": 0.51}, "structure": {"cell": {"a": 3.524, "c": 13.556}, "sites": [["Li", "2a", 0, 0, 0], ["Nb", "2b", 0, 0, 0.25], ["Se", "4f", "1/3", "2/3", 0.1277]], "relaxed_in": "r²SCAN", "starting_structure": "a calculated one from the Materials Project"}, "ground_state": {"method": "r²SCAN", "program": "dft", "energy_above_hull_meV_per_atom": 0, "magnetic_order": "none"}, "notes_on_the_results": {"notes": ["The remaining notes are on the crystal's structure and ground state.", "At its size, the gap in r²SCAN is typically 20 to 40% too narrow, by our tests, and can be under half the real one."]}, "run_times": {"this_property": ["r²SCAN single point with band energies, 3 runs (8 atoms, 243 k-points): from 9 s (bands at 38 k-points) to 15 s (bands at 182 k-points) on 4 vCPUs (Intel Xeon), summing to 37 s.", "r²SCAN single point with band energies, 3 runs (8 atoms, 243 k-points): from 6 s (bands at 238 k-points) to 8 s (bands at 320 k-points) on 16 vCPUs (AMD EPYC), summing to 21 s.", "BoltzTraP2, band interpolation and Boltzmann transport (8 atoms, 4 bands, 498 irreducible k-points): 34 s on 4 vCPUs (AMD EPYC).", "Together these used 10 vCPU-minutes."]}}